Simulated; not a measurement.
{"formula": "ScCo2Ge2", "space_group": "I4/mmm", "property": "relaxed structure and formation energy", "method": {"name": "r²SCAN", "program": "dft", "known_error": "On magnetic metals in our tests, it missed measured formation enthalpies by 0.08 eV per atom and volumes by 2% on average. Its competing phases and elements may have used any of our builds. Put on one zero, their energies agreed within 0.13 meV per atom in nine of ten, but about one magnetic run in fifty ended in another state."}, "notes": ["A learned potential took the relaxation's first steps, and DFT finished it. No distortion of lower symmetry was looked for, except any that an order of spins or orbitals brings, so the crystal may be unstable against one.", "The hull is built from a list of measured and predicted phases of these elements, in the same method. Most of those were relaxed by a learned potential and then loosely by DFT, which in a few left the potential's cell as it was.", "In our tests the cohesive energies of 22 transition metals missed by 0.4 eV per atom on average, and a compound carries its elements' errors in proportion.", "The states at the Fermi level are averaged over about 0.1 eV.", "The formation energy is relative to hcp Sc (ferromagnetic in r²SCAN, unlike the real metal; the moments lower that metal by about 40 meV per Sc atom), ferromagnetic fcc Co (lower in r²SCAN than its usual form) and diamond Ge.", "Our list of phases has no other structure of this formula, so none was compared.", "r²SCAN puts the magnetic metals Cr, Fe and Co too low in energy beside many of their compounds, so one that has been made can seem unstable, most of all where that element is among its competing phases. In our tests, the formation energies of CoSb, Co₂P, Zr₂Co, HfCo₂, FeGe, FeSi and Cr₃Si lay about 0.1 to 0.2 eV per atom above measured ones, but those of Pt's alloys with Cr or Fe (CrPt₃, FePt, FePt₃ and Fe₃Pt) lay about as far below."], "caution": "Some of these results are doubtful; see the notes after them.", "values": {"formation_energy_eV_per_atom": -0.45, "energy_above_hull_meV_per_atom": 16, "cohesive_energy_eV_per_atom": 4.7, "band_gap_eV": 0.0, "states_at_fermi_level_per_eV_per_atom": 0.41, "unenhanced_sommerfeld_coefficient_mJ_per_K2_per_mol_of_atoms": 0.96, "density_g_per_cm3": 7.02, "volume_Å3_per_atom": 14.58, "magnetic_order": "antiferromagnetic", "kind_of_order_is_decided_in_this_method": false, "net_moment_μB_per_formula_unit": 0.0, "dimensions_of_bonding": 3, "is_polar": false, "nearest_neighbours_Å": {"Co–Ge": 2.29, "Sc–Ge": 2.97}, "neighbours": {"Sc": "8 Ge at 2.97 Å and 8 Co at 3.14 Å", "Co": "4 Ge at 2.29 Å, 4 Co at 2.70 Å and 4 Sc at 3.14 Å [distorted cuboctahedron]", "Ge": "4 Co at 2.29 Å, 1 Ge at 2.46 Å and 4 Sc at 2.97 Å"}, "shortest_distances_of_other_pairs_Å": {"Sc–Sc": 3.82}, "lowest_mixture_of_other_formulas": [{"formula": "Sc4Co7Ge6", "space_group": "Im-3m", "share_of_atoms": 0.85, "formation_energy_eV_per_atom": -0.536, "structure_is_from": "the Materials Project"}, {"formula": "CoGe", "space_group": "Pnma", "share_of_atoms": 0.1, "formation_energy_eV_per_atom": -0.104, "structure_is_by_analogy": true}, {"formula": "Ge", "share_of_atoms": 0.05}], "energy_above_that_mixture_meV_per_atom": 16}, "structure": {"cell": {"a": 3.824, "c": 9.966}, "sites": [["Sc", "2a", 0, 0, 0], ["Co", "4d", 0, 0.5, 0.25], ["Ge", "4e", 0, 0, 0.3766]], "relaxed_in": "r²SCAN", "before_relaxation": {"source": "a calculated one from the Open Quantum Materials Database", "space_group": "I4/mmm", "cell": {"a": 3.848, "c": 10.069}, "sites": [["Sc", "2a", 0, 0, 0], ["Co", "4d", 0, 0.5, 0.25], ["Ge", "4e", 0, 0, 0.377]]}}, "notes_on_the_results": {"notes": ["The relaxed crystal is itself among the listed phases, one built by analogy with a form of LuCo₂Ge₂.", "The magnetic order is undecided, since the lowest states are too close to rank with confidence. DFT often gives a metal weak moments that the real one lacks, so this one's may not be real."]}, "run_times": {"relaxation_and_ground_state": ["The learned potential PET-OMat, first guess at the structure, which DFT may not use (5 atoms): 10 s on 4 vCPUs (Intel Xeon).", "r²SCAN single point, 12 runs: from 7 s (5 atoms, 512 k-points, light settings) to 37 s (10 atoms, 600 k-points, spin-polarised) on 4 vCPUs (AMD EPYC), summing to 3.3 min.", "r²SCAN single point, 2 runs (10 atoms, 288 k-points, spin-polarised, light settings): 12 to 14 s each on 16 vCPUs (AMD EPYC).", "r²SCAN relaxation, 2 runs (5 atoms, 512 k-points): 12 s (5 steps) and 13 s (6 steps) on 4 vCPUs (AMD EPYC).", "r²SCAN relaxation (10 atoms, 600 k-points, spin-polarised, 6 steps): 27 s on 16 vCPUs (AMD EPYC).", "r²SCAN single point with band energies (10 atoms, 600 k-points, bands at 160 k-points, spin-polarised): 25 s on 16 vCPUs (AMD EPYC).", "Together these used 36 vCPU-minutes."]}}